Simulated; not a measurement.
{"formula": "ScHf2P3", "space_group": "Pnma", "property": "orbital make-up of the electronic states", "method": {"name": "r²SCAN, with Löwdin's projections of the states", "program": "our DFT code", "known_error": "In our tests on 61 crystals, our DFT code and VASP agreed within 0.05 eV on a centre and 1 point on a share nine times in ten, but another choice of orbitals often changes a share by 10 to 60% of itself, and typically moves a centre by 0.1 eV, or by 0.3 for an early metal's d and 0.7 for a metal's p."}, "notes": ["Our DFT code projects the states on free atoms' orbitals, made orthogonal by Löwdin's method, and our own script averages over energy, so counts and shares are approximate.", "A shell's centre is the mean energy of the middle 80% of its filled states, over all its element's atoms, and its marks are the means around their 10% and 90% points. Its count includes its share of the bonds, so a formally empty shell has one too.", "Energies are from the Fermi level, and states are counted down to −17 eV. A shell may have gaps between its marks, so its centre is a mean and needn't be a level. Weight in a distant band can pull a mark far out, and the centre too.", "Densities of states are of both spins, and are converged to about 5%, except beside narrow peaks and in dips. Those at the Fermi level are averaged over about 0.1 eV, so beside a steep edge they take in its tail.", "The rest of the states lies in shells that aren't named, such as most elements' outer s, or in no orbital, as between the atoms. Most metals' empty p shells aren't projected on, so their neighbours' counts and shares take in part of that weight.", "The d shell of Sc is wide enough to take in part of the neighbours' states, so its weight in the filled states and at the Fermi level can be too high.", "These states are calculated without spin–orbit coupling, which would split Hf 5d."], "values": {"filled_shells": {"Sc 3d": {"electrons_per_atom": 1.9, "centre_eV": -3.42, "lower_mark_eV": null, "upper_mark_eV": -0.6}, "Hf 5d": {"electrons_per_atom": 3.1, "centre_eV": null, "lower_mark_eV": null, "upper_mark_eV": -0.8}, "P 3p": {"electrons_per_atom": 3.9, "centre_eV": -4.15, "lower_mark_eV": -6.0, "upper_mark_eV": -2.4}}, "states_at_the_fermi_level_per_eV_per_atom": 0.36, "mean_states_per_eV_per_atom_in_ranges_from_the_fermi_level": {"−1.5 to 0 eV": 0.21, "−0.3 to 0 eV": 0.31, "0 to 0.3 eV": 0.4, "0 to 1.5 eV": 0.55}, "shares_at_the_fermi_level_percent": {"Hf 5d": 55, "Sc 3d": 23, "P 3p": 15, "the rest": 8}, "states_at_the_fermi_level_per_eV_per_atom_of_its_element": {"Sc 3d": 0.49, "Hf 5d": 0.6, "P 3p": 0.11}}, "structure": {"cell": {"a": 7.419, "b": 5.25, "c": 11.125}, "sites": [["Sc", "4c", 0.1254, 0.25, 0.0815], ["Hf", "4c", 0.124, 0.25, 0.7515], ["Hf", "4c", 0.125, 0.25, 0.4169], ["P", "4c", 0.3727, 0.25, 0.5841], ["P", "4c", 0.3751, 0.25, 0.2502], ["P", "4c", 0.3762, 0.25, 0.9161]], "relaxed_in": "r²SCAN", "starting_structure": "a calculated one from the Alexandria database"}, "ground_state": {"method": "r²SCAN", "program": "our DFT code", "energy_above_hull_meV_per_atom": 28, "magnetic_order": "none"}, "notes_on_the_results": {"notes": ["Part of Hf 5d lies far down, among the s bands, which pull its lower mark down to −9.8 eV, and can pull its centre too, which comes out at −4.13 eV, so neither is given as a value.", "Part of Sc 3d lies far down, among the s bands, which pull its lower mark down to −8.6 eV, so that isn't given as a value.", "Within 1.5 eV of the Fermi level the density of states, per eV and atom and averaged over about 0.1 eV, is highest (0.77) at the upper end of that range. Within 1.5 eV of the Fermi level it is lowest (0.13) at the lower end of that range."]}, "run_times": {"this_property": ["Our DFT code, r²SCAN single point with density of states (24 atoms, 140 k-points, 702-point k-mesh for the density of states): 2.4 min on 16 vCPUs (Intel Xeon)."]}}